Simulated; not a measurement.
{"formula": "Sr2AuGa2", "space_group": "C2/m", "property": "relaxed structure and formation energy", "method": {"name": "r²SCAN", "program": "dft", "known_error": "On alloys and other crystals with few anions or none in our tests, it missed measured formation enthalpies by 0.05 eV per atom and volumes by 1.5% on average. Its competing phases and elements may have used any of our builds. Put on one zero, their energies agreed within 0.13 meV per atom in nine of ten, but about one magnetic run in fifty ended in another state."}, "notes": ["A learned potential took the relaxation's first steps, and DFT finished it. No distortion of lower symmetry was looked for, except any that an order of spins or orbitals brings, so the crystal may be unstable against one.", "The values with spin–orbit coupling rest on a further run, with no atom moved. All the others leave it out.", "The hull is built from a list of measured and predicted phases of these elements, in the same method. Most of those were relaxed by a learned potential and then loosely by DFT, which in a few left the potential's cell as it was.", "In our tests the cohesive energies of 22 transition metals missed by 0.4 eV per atom on average, and a compound carries its elements' errors in proportion.", "The states at the Fermi level are averaged over about 0.1 eV.", "A label such as Sr1 counts that element's sites, in the structure's order.", "The formation energy is relative to fcc Sr (ferromagnetic in r²SCAN, unlike the real metal; the moments lower that metal by about 8 meV per Sr atom), fcc Au and α-Ga.", "Our list of phases has no other structure of this formula, so none was compared."], "values": {"formation_energy_eV_per_atom": -0.608, "energy_above_hull_meV_per_atom": 82, "cohesive_energy_eV_per_atom": 3.15, "band_gap_eV": 0.0, "states_at_fermi_level_per_eV_per_atom": 0.53, "unenhanced_sommerfeld_coefficient_mJ_per_K2_per_mol_of_atoms": 1.25, "density_g_per_cm3": 6.15, "volume_Å3_per_atom": 27.63, "magnetic_order": "none", "formation_energy_with_spin_orbit_eV_per_atom": -0.615, "band_gap_with_spin_orbit_eV": 0.0, "states_at_fermi_level_with_spin_orbit_per_eV_per_atom": 0.55, "dimensions_of_bonding": 3, "is_polar": false, "nearest_neighbours_Å": {"Ga–Ga": 2.45, "Au–Ga": 2.65, "Sr–Ga": 3.23}, "neighbours": {"Sr1": "6 Ga at 3.23 to 3.41 Å, 2 Au at 3.28 Å and 6 Sr at 4.06 to 4.20 Å", "Sr2": "7 Ga at 3.31 to 3.56 Å, 4 Au (2 at 3.34, 1 at 3.38 and 1 at 3.43 Å) and 3 Sr (1 at 4.14 and 2 at 4.20 Å)", "Au": "3 Ga (2 at 2.65 and 1 at 2.67 Å) and 6 Sr at 3.28 to 3.43 Å", "Ga1": "1 Ga at 2.45 Å, 2 Au at 2.65 Å and 6 Sr at 3.23 to 3.51 Å", "Ga2": "1 Ga at 2.61 Å, 1 Au at 2.67 Å (Ga–Ga–Au 115°) and 7 Sr at 3.29 to 3.56 Å"}, "lowest_mixture_of_other_formulas": [{"formula": "SrGa2", "space_group": "P6/mmm", "share_of_atoms": 0.6, "formation_energy_eV_per_atom": -0.602, "structure_is_from": "the Materials Project"}, {"formula": "SrAu", "space_group": "P2_1/m", "share_of_atoms": 0.4, "formation_energy_eV_per_atom": -0.822, "structure_is_from": "the Materials Project"}], "energy_above_that_mixture_meV_per_atom": 82}, "structure": {"cell": {"a": 11.552, "b": 4.58, "c": 11.585, "beta": 115.65}, "sites": [["Sr", "4i", 0.0971, 0, 0.3883], ["Sr", "4i", 0.2928, 0, 0.8511], ["Au", "4i", 0.4296, 0, 0.1799], ["Ga", "4i", 0.044, 0, 0.921], ["Ga", "4i", 0.3948, 0, 0.3934]], "relaxed_in": "r²SCAN", "before_relaxation": {"source": "a calculated one from the Alexandria database", "space_group": "C2/m", "cell": {"a": 11.59, "b": 4.622, "c": 11.721, "beta": 116.32}, "sites": [["Sr", "4i", 0.0954, 0, 0.3891], ["Sr", "4i", 0.2951, 0, 0.8491], ["Au", "4i", 0.4253, 0, 0.1782], ["Ga", "4i", 0.0471, 0, 0.9219], ["Ga", "4i", 0.3904, 0, 0.3918]]}}, "notes_on_the_results": {"notes": ["No moments survive from a start with parallel spins."]}, "run_times": {"relaxation_and_ground_state": ["The learned potential PET-MAD, first guess at the structure, which DFT may not use (10 atoms): 17 s on 4 vCPUs (AMD EPYC).", "r²SCAN single point, 2 runs (10 atoms): 16 s (128 k-points, light settings) and 30 s (40 k-points, spin-polarised) on 4 vCPUs (AMD EPYC).", "r²SCAN single point, 2 runs (10 atoms): 10 s (128 k-points, spin-polarised, light settings) and 18 s (384 k-points) on 16 vCPUs (AMD EPYC).", "r²SCAN relaxation (10 atoms, 128 k-points, 7 steps): 15 s on 16 vCPUs (AMD EPYC).", "r²SCAN single point with band energies (10 atoms, 200 k-points, bands at 253 k-points): 26 s on 16 vCPUs (AMD EPYC).", "r²SCAN single point with density of states (10 atoms, 100 k-points, 800-point k-mesh for the density of states): 12 s on 16 vCPUs (AMD EPYC).", "r²SCAN+SOC single point with density of states (10 atoms, 100 k-points, 800-point k-mesh for the density of states): 45 s on 16 vCPUs (AMD EPYC).", "Together these used 38 vCPU-minutes."]}}